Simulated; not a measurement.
{"formula": "Rb2Ag3Cl5", "space_group": "C2/m", "property": "Bader charges", "method": {"name": "r²SCAN+rVV10, with Bader's analysis of the density", "program": "our DFT code", "known_error": "In our tests on over 100 crystals, our DFT code's and VASP's mean charges of an element differed by 0.01 e in the median, and by about 0.3 e at most, in perchlorates, where our DFT code's match a calculation with all the electrons."}, "notes": ["Sites are numbered by element in the order of the structure's list, and are given only where an element's atoms differ by 0.05 e or more.", "A Bader charge is not an oxidation state: in a salt it's usually smaller, and in an alloy it also counts how the atoms share the space.", "Our own script averages the atoms' charges, and gives any maximum of the density on a bond between two like atoms of a non-metal or metalloid to those atoms.", "The remaining notes are on the crystal's structure and ground state.", "r²SCAN+rVV10 puts Cu's and Ag's filled d levels too high, so such a compound's gap is typically 1 to 2 eV too narrow, and can close."], "values": {"mean_charges_e": {"Rb": 0.86, "Ag": 0.55, "Cl": -0.68}, "charges_of_unlike_sites_e": {"Cl1": -0.73, "Cl2": -0.66, "Cl3": -0.66}, "mean_basin_volumes_Å3": {"Rb": 26.5, "Ag": 19.5, "Cl": 29.2}}, "structure": {"cell": {"a": 14.592, "b": 4.235, "c": 9.035, "beta": 112.69}, "sites": [["Rb", "4i", 0.1702, 0, 0.7099], ["Ag", "2a", 0, 0, 0], ["Ag", "4i", 0.4383, 0, 0.7398], ["Cl", "2d", 0, 0.5, 0.5], ["Cl", "4i", 0.1691, 0, 0.3293], ["Cl", "4i", 0.3831, 0, 0.0412]], "relaxed_in": "r²SCAN+rVV10", "starting_structure": "a calculated one from the Alexandria database"}, "ground_state": {"method": "r²SCAN+rVV10", "program": "our DFT code", "energy_above_hull_meV_per_atom": 3, "magnetic_order": "none"}, "run_times": {"this_property": ["Our DFT code, r²SCAN+rVV10 single point with Bader charges (10 atoms, 144 k-points): 44 s on 4 vCPUs (Intel Xeon)."]}}